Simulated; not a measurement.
{"material": "Au(111) on YAlO₃(001) (orthorhombic perovskite structure)", "family": "metal films on oxides and halides", "design": {"metal": "Au(111)", "substrate": "YAlO3(001)"}, "interface": "Au(111) on YAlO₃(001) (orthorhombic perovskite structure)", "metal_structure": "fcc", "model": "A clean film on a clean face, at 0 K. It is strained to a common cell with at least six of its atoms to a layer, and never to a smaller one or a multiple of that, even where the two lattices match, so it usually meets the face at many different sites. The work of adhesion is the work to part them, or twice the metal's surface energy if that is less. The contact angle follows from it by the Young–Dupré equation.", "method": "r²SCAN+rVV10 with PAW at 450 eV, in the DFT code. The learned potential PET-MAD searched for the face's reconstruction and the film's placing, and DFT relaxed the lowest that it found, with the ceramic's lower half held and the film's outer layers rigid. There is no dipole correction. Each material's crystal and surface energy, and an insulator's band edges, were calculated once beforehand, and aren't among this design's timed runs.", "check_against_measurements": {"summary": "The work of adhesion was compared with published wetting, mostly read at second hand (Harding 1970, Ogino 1973, Li 1992, Gladkikh 2015, and others). Nearly all is of liquid drops, whose works were divided by 0.78, the median ratio of the liquids' measured tensions to the calculated surface energies. On 46 pairs, changes were 0.73 J/m² off, against 0.84 for predicting none, but changes of substrate alone were no better than predicting none, and Fe, Co and Ni on silica came out about 1 J/m² too low. So the least change is supported only for a change of metal. A single contact angle, fitted to all pairs, does better, at 0.60. Pairs that reacted in the laboratory were left out, though some are allowed here, such as Ti on MgO. The angle was not scored, and the height and the barrier are unchecked. Three pairs that were found later, on Y₂O₃ and BaTiO₃, were missed by 0.4 to 0.6 J/m², and leave those figures nearly as they are. Only 16 of the listed crystals were compared, so the rest are unchecked, as are films of Sb, Bi and compounds.", "properties": {"work of adhesion": {"bar": "missed, with an error in a change of 0.73 J/m² where at most 0.45 was allowed, and 73% of signs right where 80% were needed", "least_change_taken_as_resolved": "0.8 J/m²"}}, "failed": {"a work of adhesion's change between two substrates": "an error in a change of 0.68 J/m², against a bar of 0.45 and 0.60 for predicting no change"}}, "work_of_adhesion_J_per_m2": 0.87, "work_to_part_J_per_m2": 0.87, "work_to_part_before_sides_relax_J_per_m2": 0.99, "work_to_part_by_PET_MAD_J_per_m2": 0.38, "given_back_as_sides_relax_J_per_m2": {"film": 0.03, "ceramic": 0.09}, "contact_angle_degrees": 107, "metal_surface_energy_J_per_m2": 1.22, "ceramic_surface_energy_mean_of_both_faces_J_per_m2": 2.05, "first_layer_above_highest_ceramic_atom_angstrom": 2.24, "first_layer_to_nearest_ceramic_atom": {"Au–O": {"least_angstrom": 2.36, "mean_angstrom": 2.87, "film_atoms": 11, "film_atoms_near_the_least": 4, "near_means_within_angstrom": 0.35}, "Au–Y": {"least_angstrom": 3.03, "mean_angstrom": 3.47, "film_atoms": 11, "film_atoms_near_the_least": 5, "near_means_within_angstrom": 0.35}, "Au–Al": {"least_angstrom": 3.26, "mean_angstrom": 3.73, "film_atoms": 11, "film_atoms_near_the_least": 4, "near_means_within_angstrom": 0.35}}, "in_the_top_angstrom_of_a_cell_of_the_bare_face": "3 O, 2 Y and 2 Al", "area_angstrom2": 78.2, "film_principal_strains": [0.0272, -0.0494], "angle_as_laid_between_film_shortest_in_plane_bond_and_face_shortest_repeat_degrees": 13.0, "k_mesh": [4, 3, 1], "electron_barrier_with_HSE06_edges_eV": 4.22, "ceramic_HSE06_gap_on_its_mesh_eV": 7.38, "barrier_range_over_the_middle_atoms_eV": 0.51, "barrier_definition": "The bulk's HSE06 conduction edge, lined up on the electrostatic potential at the slab's middle atoms, less the slab's r²SCAN+rVV10 Fermi level. The range is the span of those atoms' line-ups. That span is between single sites of a thin, relaxed slab, and isn't the mean's error. In 173 test designs the innermost atoms alone moved the mean by at most about 0.25 eV.", "bulk_HSE06_and_r2SCAN_edges_seconds_on_16_CPUs": 37, "crystals": ["YAlO₃ is indexed in Pnma, with a = 5.310 Å, b = 7.362 Å, c = 5.168 Å, as DFT relaxed it. It started from the Materials Project's entry mp-3792, which PET-MAD relaxed first."], "structure_relaxed_by_PET_MAD": {"cell_angstrom": [[0.0, 7.362, 0.0], [-10.621, 0.0, 0.0], [0.0, 0.0, 30.262]], "elements": ["O", "O", "O", "O", "O", "O", "Y", "Y", "Al", "Al", "Al", "Al", "Y", "Y", "O", "O", "O", "O", "O", "O", "O", "O", "O", "O", "O", "O", "Y", "Y", "Al", "Al", "Al", "Al", "Y", "Y", "O", "O", "O", "O", "O", "O", "O", "O", "O", "O", "O", "O", "Y", "Y", "Al", "Al", "Al", "Al", "Y", "Y", "O", "O", "O", "O", "O", "O", "O", "O", "O", "O", "O", "O", "Y", "Y", "Al", "Al", "Al", "Al", "Y", "Y", "O", "O", "O", "O", "O", "O", "Au", "Au", "Au", "Au", "Au", "Au", "Au", "Au", "Au", "Au", "Au", "Au", "Au", "Au", "Au", "Au", "Au", "Au", "Au", "Au", "Au", "Au", "Au", "Au", "Au", "Au", "Au", "Au", "Au", "Au", "Au", "Au", "Au", "Au", "Au", "Au", "Au", "Au", "Au", "Au", "Au", "Au", "Au", "Au"], "positions_angstrom": [[-0.938, 0.128, 5.5], [-6.248, 0.128, 5.5], [-0.938, 3.552, 5.5], [-6.248, 3.552, 5.5], [-2.647, 5.521, 6.019], [-7.958, 5.521, 6.019], [-5.199, 1.84, 6.329], [-10.509, 1.84, 6.329], [-2.489, 7.311, 6.464], [-7.8, 7.311, 6.464], [-2.49, 3.731, 6.464], [-7.8, 3.731, 6.464], [-0.207, 5.521, 6.278], [-5.517, 5.521, 6.278], [-2.853, 1.84, 6.543], [-8.163, 1.84, 6.543], [-4.17, 3.955, 7.418], [-9.481, 3.955, 7.418], [-4.17, 7.088, 7.418], [-9.481, 7.088, 7.418], [-1.567, 7.078, 8.01], [-6.878, 7.078, 8.01], [-1.567, 3.965, 8.01], [-6.877, 3.965, 8.01], [-0.134, 1.84, 8.546], [-5.444, 1.84, 8.546], [-2.941, 5.521, 8.914], [-8.252, 5.521, 8.914], [-5.296, 7.361, 8.976], [-10.606, 7.361, 8.976], [-5.296, 3.682, 8.976], [-10.606, 3.682, 8.976], [-2.412, 1.84, 9.026], [-7.722, 1.84, 9.026], [-5.172, 5.521, 9.398], [-10.483, 5.521, 9.398], [-3.753, 3.358, 10.051], [-9.064, 3.358, 10.051], [-3.753, 0.323, 10.051], [-9.064, 0.323, 10.051], [-1.104, 0.332, 10.534], [-6.414, 0.331, 10.538], [-1.104, 3.349, 10.535], [-6.414, 3.349, 10.54], [-2.522, 5.521, 11.152], [-7.824, 5.521, 11.158], [-5.046, 1.838, 11.524], [-10.352, 1.841, 11.513], [-2.659, 7.353, 11.605], [-7.964, 7.354, 11.61], [-2.66, 3.688, 11.601], [-7.967, 3.69, 11.607], [-0.297, 5.527, 11.643], [-5.6, 5.523, 11.643], [-2.782, 1.841, 12.034], [-8.086, 1.841, 12.044], [-4.268, 3.935, 12.528], [-9.578, 3.938, 12.521], [-4.27, 7.107, 12.526], [-9.574, 7.109, 12.52], [-1.576, 7.052, 13.208], [-6.885, 7.051, 13.23], [-1.58, 3.991, 13.213], [-6.892, 3.982, 13.238], [-0.223, 1.846, 13.896], [-5.512, 1.834, 13.914], [-2.827, 5.506, 14.493], [-8.161, 5.531, 14.496], [-5.182, 7.314, 14.076], [-10.5, 7.336, 14.053], [-5.188, 3.715, 14.071], [-10.509, 3.726, 14.052], [-2.494, 1.836, 14.245], [-7.792, 1.855, 14.259], [-5.2, 5.514, 14.514], [-10.53, 5.535, 14.49], [-3.681, 3.472, 15.077], [-9.027, 3.498, 15.086], [-3.652, 0.171, 15.064], [-8.998, 0.215, 15.069], [-3.972, 2.471, 17.489], [-2.99, 7.124, 17.501], [-1.994, 4.45, 17.449], [-6.812, 3.091, 17.389], [-5.929, 0.46, 17.396], [-4.954, 5.155, 17.517], [-9.745, 3.785, 17.461], [-8.786, 1.067, 17.502], [-7.757, 5.749, 17.526], [-11.689, 1.784, 17.402], [-10.748, 6.47, 17.479], [-3.63, 4.044, 19.941], [-2.675, 1.377, 19.926], [-1.717, 6.058, 19.948], [-6.531, 4.69, 19.98], [-5.561, 2.026, 19.925], [-4.61, 6.723, 19.937], [-9.429, 5.366, 19.924], [-8.458, 2.686, 19.904], [-7.496, 7.383, 19.97], [-11.348, 3.368, 19.921], [-10.396, 0.69, 19.933], [-3.323, 5.608, 22.395], [-2.357, 2.93, 22.395], [-1.392, 0.253, 22.395], [-6.219, 6.277, 22.395], [-5.254, 3.6, 22.395], [-4.288, 0.923, 22.395], [-9.116, 6.946, 22.395], [-8.15, 4.269, 22.395], [-7.185, 1.592, 22.395], [-11.047, 4.938, 22.395], [-10.082, 2.261, 22.395], [-3.966, 2.484, 24.762], [-3.001, 7.169, 24.762], [-2.035, 4.492, 24.762], [-6.863, 3.154, 24.762], [-5.898, 0.476, 24.762], [-4.932, 5.161, 24.762], [-9.76, 3.823, 24.762], [-8.794, 1.146, 24.762], [-7.829, 5.831, 24.762], [-11.691, 1.815, 24.762], [-10.725, 6.5, 24.762]]}, "structure_relaxed_by_DFT": {"cell_angstrom": [[0.0, 7.362, 0.0], [-10.621, 0.0, 0.0], [0.0, 0.0, 30.262]], "elements": ["O", "O", "O", "O", "O", "O", "Y", "Y", "Al", "Al", "Al", "Al", "Y", "Y", "O", "O", "O", "O", "O", "O", "O", "O", "O", "O", "O", "O", "Y", "Y", "Al", "Al", "Al", "Al", "Y", "Y", "O", "O", "O", "O", "O", "O", "O", "O", "O", "O", "O", "O", "Y", "Y", "Al", "Al", "Al", "Al", "Y", "Y", "O", "O", "O", "O", "O", "O", "O", "O", "O", "O", "O", "O", "Y", "Y", "Al", "Al", "Al", "Al", "Y", "Y", "O", "O", "O", "O", "O", "O", "Au", "Au", "Au", "Au", "Au", "Au", "Au", "Au", "Au", "Au", "Au", "Au", "Au", "Au", "Au", "Au", "Au", "Au", "Au", "Au", "Au", "Au", "Au", "Au", "Au", "Au", "Au", "Au", "Au", "Au", "Au", "Au", "Au", "Au", "Au", "Au", "Au", "Au", "Au", "Au", "Au", "Au", "Au", "Au"], "positions_angstrom": [[-0.938, 0.128, 5.5], [-6.248, 0.128, 5.5], [-0.938, 3.552, 5.5], [-6.248, 3.552, 5.5], [-2.647, 5.521, 6.019], [-7.958, 5.521, 6.019], [-5.199, 1.84, 6.329], [-10.509, 1.84, 6.329], [-2.489, 7.311, 6.464], [-7.8, 7.311, 6.464], [-2.49, 3.731, 6.464], [-7.8, 3.731, 6.464], [-0.207, 5.521, 6.278], [-5.517, 5.521, 6.278], [-2.853, 1.84, 6.543], [-8.163, 1.84, 6.543], [-4.17, 3.955, 7.418], [-9.481, 3.955, 7.418], [-4.17, 7.088, 7.418], [-9.481, 7.088, 7.418], [-1.567, 7.078, 8.01], [-6.878, 7.078, 8.01], [-1.567, 3.965, 8.01], [-6.877, 3.965, 8.01], [-0.134, 1.84, 8.546], [-5.444, 1.84, 8.546], [-2.941, 5.521, 8.914], [-8.252, 5.521, 8.914], [-5.296, 7.361, 8.976], [-10.606, 7.361, 8.976], [-5.296, 3.682, 8.976], [-10.606, 3.682, 8.976], [-2.412, 1.84, 9.026], [-7.722, 1.84, 9.026], [-5.172, 5.521, 9.398], [-10.483, 5.521, 9.398], [-3.753, 3.358, 10.051], [-9.064, 3.358, 10.051], [-3.753, 0.323, 10.051], [-9.064, 0.323, 10.051], [-1.098, 0.324, 10.535], [-6.411, 0.326, 10.539], [-1.099, 3.355, 10.535], [-6.409, 3.353, 10.541], [-2.524, 5.52, 11.155], [-7.823, 5.52, 11.16], [-5.043, 1.834, 11.527], [-10.349, 1.84, 11.513], [-2.654, 7.353, 11.598], [-7.958, 7.355, 11.603], [-2.655, 3.685, 11.593], [-7.961, 3.687, 11.6], [-0.291, 5.528, 11.631], [-5.594, 5.52, 11.637], [-2.772, 1.839, 12.019], [-8.078, 1.84, 12.035], [-4.254, 3.938, 12.53], [-9.561, 3.949, 12.525], [-4.255, 7.099, 12.533], [-9.557, 7.099, 12.526], [-1.564, 7.057, 13.193], [-6.872, 7.047, 13.218], [-1.567, 3.983, 13.197], [-6.882, 3.976, 13.226], [-0.206, 1.845, 13.878], [-5.495, 1.824, 13.896], [-2.821, 5.492, 14.44], [-8.165, 5.53, 14.439], [-5.175, 7.305, 14.081], [-10.493, 7.338, 14.048], [-5.178, 3.705, 14.067], [-10.508, 3.726, 14.041], [-2.477, 1.821, 14.23], [-7.776, 1.856, 14.253], [-5.193, 5.502, 14.524], [-10.537, 5.538, 14.496], [-3.668, 3.45, 15.059], [-9.028, 3.504, 15.07], [-3.628, 0.149, 15.053], [-8.986, 0.221, 15.055], [-4.002, 2.437, 17.344], [-3.005, 7.084, 17.32], [-2.003, 4.392, 17.328], [-6.822, 3.035, 17.212], [-5.962, 0.418, 17.207], [-4.982, 5.125, 17.341], [-9.755, 3.71, 17.308], [-8.806, 0.969, 17.354], [-7.762, 5.672, 17.437], [-11.707, 1.732, 17.243], [-10.788, 6.408, 17.309], [-3.646, 4.03, 19.743], [-2.689, 1.364, 19.717], [-1.739, 6.044, 19.745], [-6.528, 4.653, 19.796], [-5.569, 1.999, 19.725], [-4.624, 6.709, 19.72], [-9.448, 5.345, 19.727], [-8.46, 2.658, 19.694], [-7.505, 7.355, 19.776], [-11.35, 3.341, 19.73], [-10.406, 0.667, 19.735], [-3.328, 5.648, 22.114], [-2.362, 2.971, 22.114], [-1.397, 0.294, 22.114], [-6.224, 6.317, 22.114], [-5.259, 3.64, 22.114], [-4.293, 0.963, 22.114], [-9.121, 6.986, 22.114], [-8.156, 4.309, 22.114], [-7.19, 1.632, 22.114], [-11.052, 4.979, 22.114], [-10.087, 2.301, 22.114], [-3.972, 2.525, 24.482], [-3.006, 7.21, 24.482], [-2.041, 4.532, 24.482], [-6.868, 3.194, 24.482], [-5.903, 0.517, 24.482], [-4.937, 5.202, 24.482], [-9.765, 3.863, 24.482], [-8.799, 1.186, 24.482], [-7.834, 5.871, 24.482], [-11.696, 1.855, 24.482], [-10.73, 6.54, 24.482]]}, "run_times": ["search of a film's placings with PET-MAD (124 atoms): 87 s on 16 vCPUs (AMD EPYC).", "r²SCAN+rVV10 relaxation of a slab, 5 runs (44 to 124 atoms): 93 to 502 s each on 16 vCPUs (AMD EPYC).", "r²SCAN+rVV10 levels of a slab (124 atoms): 154 s on 16 vCPUs (AMD EPYC)."]}